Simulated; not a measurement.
{"property": "core-level binding energies and their shifts (XPS)", "surface": "bare RuAl(110)", "species": "Pt(MeCp)Me3 (trimethyl(methylcyclopentadienyl)platinum), after a reaction on the surface. It is split into C8H12Pt (bonded to the surface's Al and Ru), CH3 (bonded to the surface's Al and Ru) and H (bonded to the surface's Ru). Within the adsorbate 4 Pt–C and 1 C–H bonds opened.", "structure_from": "r²SCAN+rVV10 in our DFT code relaxed it, after a search with a learned potential. That search was for the whole adsorbate and met this product on the way, so other products may lie lower, and the barrier to it wasn't calculated. In that functional it lies at -3.38 eV from the clean slab and the free adsorbate.", "series": ["Core levels of the products of the adsorption of Pt(MeCp)Me3 on bare silicides and aluminides, changing the compound"], "slab": "The slab was cut from the bulk crystal, with 4 atomic layers. The lowest 2 are held at the bulk's places. Here its cell has 32 Ru, 32 Al, Pt, 9 C and 16 H in all, on 1.00 nm², which makes 1.00 of the added species per nm².", "definition": "A binding energy is the energy that takes one electron out of that atom's core shell, with the other electrons relaxed and the nuclei held, as in the main line of an X-ray photoelectron spectrum (XPS). It counts from the Fermi level. For a shift from a gas, the clean face's work function is added. A shift is this line less the other, so that a positive one is a higher binding energy. Its initial-state part is the change in the depth of the shell's Kohn–Sham level without a hole, and its final-state part is the rest, which is negative where the hole is better screened. Satellites, multiplets and vibrations are left out.", "method": "Plane-wave PAW DFT in VASP 6.6.1, in r²SCAN, RPBE and PBEsol, all on that one structure, with a cutoff of 450 eV, real-space projectors, Gaussian smearing of 0.15 eV, a Γ-centred 3×3 mesh, and the Coulomb kernel cut off across the vacuum. The PAW files are Ru, Al_GW, Pt, C and H. Each energy is the difference of two self-consistent total energies, with and without the hole (ΔSCF). The hole is spherical and has no spin, and the rest of the core is frozen. The runs have no spin. The electron goes to the Fermi level. Our own classical correction, for a charge and its mirror image with the calculated dipole, takes out the repulsion of the hole's periodic images. Charges are Bader's, from critic2, and count the hole's own. They're only a rough guide to a shift, since a hole makes its atom's basin swell, and the border between two atoms of one element moves easily. So a species' gain of Bader electrons overstates what the hole draws from the slab, most of all where its atom is bonded to the surface. A bond here is a distance within about 0.4 Å of the sum of two covalent radii.", "scale": "The calculation gives only differences, so each functional is made to match one measured line of each element, which no shift depends on: Pt 4f7/2 at 71.07 eV from the Fermi level in platinum (as given by NIST Technical Note 1289); C 1s at 290.84 eV in CH4 gas (as given by Wang and Chong, 2025); Ru 3d5/2 at 280 eV from the Fermi level in ruthenium (as given by the X-Ray Data Booklet); Al 2p3/2 at 72.7 eV from the Fermi level in aluminium (as given by Preobrajenski et al., 2021).", "known_errors": "Our lab check was on faces of metals, clean and with atoms or small molecules. r²SCAN missed 19 measured shifts of the substrate's own top atoms by 0.07 eV on average, or 20% of their mean size (RPBE by 0.06 eV and PBEsol by 0.06 eV), and by 0.1 at most, and had the right sign in 15 of the 15 of 0.2 eV or more. It missed 34 binding energies by 0.20 eV on average, or 0.05% (RPBE by 0.26 eV and PBEsol by 0.27 eV), and by 0.7 at most. In a change of those from one species or surface to another it missed by 0.29 eV, or 23% of the changes' mean size. That met our own marks. It had no case like this one, with such a species on this sort of substrate, so these values' errors may be larger. A transition metal's own line in a compound is less sure: r²SCAN missed 6 measured shifts of Ti, Cr, Fe and Co between gases by 0.45 eV on average, or 18% (HSE06 by 0.30 eV). The scale of Pt, Ru and Al is set in a metallic crystal, and carries over to other materials less well. On such scales r²SCAN's binding energies of gases were off from measurements by -0.1 to +0.1 eV for Sn, -1.2 to -0.3 eV for Ti, -1.1 to -0.3 eV for Cr, +0.3 to +0.4 eV for Fe and +0.2 to +0.9 eV for Co (at most 0.3%), and no other element was tested. A distance between such a line and another element's has that error too, and shifts between like compounds should be surer. On the molecules by which we chose the PAW files, r²SCAN's shifts differed on average from those of all-electron PySCF, whose whole core relaxes, by 0.03 eV for Pt (2%; 3 molecules; 0.05 eV in the final-state part alone), 0.05 eV for C (1%; 10 molecules; 0.03 eV in the final-state part alone), 0.34 eV for Ru (5%; 3 molecules; 0.07 eV in the final-state part alone) and 0.15 eV for Al (6%; 6 molecules; 0.09 eV in the final-state part alone). In tests on Al, Cu or Ru, a line moved by 0.02 eV on average and 0.07 at most with the holes twice as far apart, at the same coverage (6 holes, in PBEsol); by 0.01 eV on average and 0.02 at most with a finer k-mesh (6 holes, in PBEsol); by 0.04 eV on average and 0.14 at most with a cutoff of 600 eV and exact projectors (6 holes, in r²SCAN). At the top of a tall species the holes' distance moved one by 0.11 eV. No thicker slab of a metal was tested. No shift of a surface species from a free molecule was checked against measurements, and such a one also has the error of the face's vacuum level. The lines are for this coverage, and include the field of the species in the other cells. In three PBEsol tests outside metals, a quarter of the coverage moved a line by 0.14 to 0.37 eV, or 14 to 27% of the species' change to the vacuum level. A line also depends on its structure: bonds 0.02 Å shorter moved one molecule's Hf 4f by 0.22 eV.", "not_calculated": "The lines of 4 further sorts of atom in or beside the species.", "substrate": {"about": "Its own lines are of a hole in a supercell of 128 atoms of the bulk crystal, at the slab's calculated lattice. The scales' crystals have lattices of their own, so even a pure metal's line can differ a little from the one that sets its scale.", "binding_energy_eV": {"Ru 3d5/2": {"r²SCAN": 278.67, "RPBE": 278.71, "PBEsol": 278.68}, "Al 2p3/2": {"r²SCAN": 71.62, "RPBE": 71.71, "PBEsol": 71.67}}, "clean_face's_work_function_eV": {"r²SCAN": 4.75, "RPBE": 4.58, "PBEsol": 4.8}, "work_function_with_the_species_in_r²SCAN_eV": 3.93}, "lines": [{"line": "Pt 4f7/2", "atom": "Pt1", "which_is": "Pt in C8H12Pt, bonded to 3 C, and to Al and 2 Ru of the surface", "atoms_like_it_with_itself": 1, "bond_lengths_ang": {"C": [1.98, 2.1, 2.13], "surface Al": [2.51], "surface Ru": [2.68, 2.74]}, "height_over_the_clean_face's_outermost_heavy_atom_ang": 2.2, "binding_energy_eV": {"r²SCAN": 72.2, "RPBE": 72.04, "PBEsol": 71.96}, "shifts": [{"from": "free Pt(MeCp)Me3's Pt bonded to 8 C", "eV": {"r²SCAN": -2.05, "RPBE": -2.11, "PBEsol": -1.95}, "initial-state_part_in_r²SCAN_eV": 0.57, "final-state_part_in_r²SCAN_eV": -2.62}], "in_r²SCAN": {"bader_charge_without_and_with_the_hole_e": [-0.18, -0.14], "species'_gain_of_bader_electrons_with_the_hole": 0.89, "correction_for_the_hole's_images_already_included_eV": 0.0}}, {"line": "C 1s", "atom": "C2", "which_is": "C in CH3, bonded to 3 H, and to Al and 2 Ru of the surface", "atoms_like_it_with_itself": 1, "bond_lengths_ang": {"H": [1.1, 1.12, 1.14], "surface Al": [2.24], "surface Ru": [2.26, 2.29]}, "height_over_the_clean_face's_outermost_heavy_atom_ang": 1.7, "binding_energy_eV": {"r²SCAN": 284.15, "RPBE": 284.19, "PBEsol": 284.24}, "shifts": [{"from": "free Pt(MeCp)Me3's C bonded to 3 H and Pt", "eV": {"r²SCAN": -0.38, "RPBE": -0.49, "PBEsol": -0.35}, "initial-state_part_in_r²SCAN_eV": 2.2, "final-state_part_in_r²SCAN_eV": -2.58}], "in_r²SCAN": {"bader_charge_without_and_with_the_hole_e": [-0.64, -1.3], "species'_gain_of_bader_electrons_with_the_hole": 0.68, "correction_for_the_hole's_images_already_included_eV": 0.0}}, {"line": "C 1s", "atom": "C3", "which_is": "C in C8H12Pt, bonded to H and 2 C, and to Ru of the surface", "atoms_like_it_with_itself": 1, "bond_lengths_ang": {"H": [1.08], "C": [1.46, 1.47], "surface Ru": [2.33]}, "height_over_the_clean_face's_outermost_heavy_atom_ang": 2.4, "binding_energy_eV": {"r²SCAN": 283.66, "RPBE": 283.72, "PBEsol": 283.84}, "shifts": [{"from": "free Pt(MeCp)Me3's C bonded to H, 2 C and Pt (the mean of 2 such atoms, at 290.23 eV in r²SCAN, which lie from 290.20 to 290.27)", "eV": {"r²SCAN": -1.83, "RPBE": -1.86, "PBEsol": -1.7}, "initial-state_part_in_r²SCAN_eV": 0.6, "final-state_part_in_r²SCAN_eV": -2.43}], "in_r²SCAN": {"bader_charge_without_and_with_the_hole_e": [-0.12, -1.17], "species'_gain_of_bader_electrons_with_the_hole": 0.86, "correction_for_the_hole's_images_already_included_eV": -0.01}}, {"line": "C 1s", "atom": "C4", "which_is": "C in C8H12Pt, bonded to H and 2 C, and to Ru of the surface", "atoms_like_it_with_itself": 1, "bond_lengths_ang": {"H": [1.19], "C": [1.46, 1.47], "surface Ru": [2.16]}, "height_over_the_clean_face's_outermost_heavy_atom_ang": 2.0, "binding_energy_eV": {"r²SCAN": 284.42, "RPBE": 284.43, "PBEsol": 284.55}, "shifts": [{"from": "free Pt(MeCp)Me3's C bonded to H, 2 C and Pt (the mean of 2 such atoms, at 289.99 eV in r²SCAN)", "eV": {"r²SCAN": -0.82, "RPBE": -0.92, "PBEsol": -0.77}, "initial-state_part_in_r²SCAN_eV": 1.81, "final-state_part_in_r²SCAN_eV": -2.63}], "in_r²SCAN": {"bader_charge_without_and_with_the_hole_e": [-0.3, -1.15], "species'_gain_of_bader_electrons_with_the_hole": 0.88, "correction_for_the_hole's_images_already_included_eV": 0.0}}, {"line": "C 1s", "atom": "C5", "which_is": "C in C8H12Pt, bonded to 2 H and Pt, and to Ru of the surface", "atoms_like_it_with_itself": 1, "bond_lengths_ang": {"H": [1.09, 1.09], "Pt": [1.98], "surface Ru": [2.09]}, "height_over_the_clean_face's_outermost_heavy_atom_ang": 2.3, "binding_energy_eV": {"r²SCAN": 283.38, "RPBE": 283.45, "PBEsol": 283.55}, "shifts": [{"from": "free Pt(MeCp)Me3's C bonded to 3 H and Pt", "eV": {"r²SCAN": -1.15, "RPBE": -1.23, "PBEsol": -1.03}, "initial-state_part_in_r²SCAN_eV": 1.83, "final-state_part_in_r²SCAN_eV": -2.98}], "in_r²SCAN": {"bader_charge_without_and_with_the_hole_e": [-0.22, -1.0], "species'_gain_of_bader_electrons_with_the_hole": 0.96, "correction_for_the_hole's_images_already_included_eV": 0.0}}, {"line": "C 1s", "atom": "C6", "which_is": "C in C8H12Pt, bonded to H, 2 C and Pt", "atoms_like_it_with_itself": 1, "bond_lengths_ang": {"H": [1.09], "C": [1.44, 1.47], "Pt": [2.13]}, "height_over_the_clean_face's_outermost_heavy_atom_ang": 3.4, "binding_energy_eV": {"r²SCAN": 283.95, "RPBE": 284.0, "PBEsol": 284.1}, "shifts": [{"from": "free Pt(MeCp)Me3's C bonded to H, 2 C and Pt (the mean of 2 such atoms, at 290.23 eV in r²SCAN, which lie from 290.20 to 290.27)", "eV": {"r²SCAN": -1.54, "RPBE": -1.58, "PBEsol": -1.45}, "initial-state_part_in_r²SCAN_eV": 0.6, "final-state_part_in_r²SCAN_eV": -2.14}], "in_r²SCAN": {"bader_charge_without_and_with_the_hole_e": [-0.11, -1.15], "species'_gain_of_bader_electrons_with_the_hole": 0.87, "correction_for_the_hole's_images_already_included_eV": -0.02}}, {"line": "C 1s", "atom": "C7", "which_is": "C in C8H12Pt, bonded to 3 H and Pt", "atoms_like_it_with_itself": 1, "bond_lengths_ang": {"H": [1.09, 1.09, 1.09], "Pt": [2.1]}, "height_over_the_clean_face's_outermost_heavy_atom_ang": 3.8, "binding_energy_eV": {"r²SCAN": 283.3, "RPBE": 283.37, "PBEsol": 283.42}, "shifts": [{"from": "free Pt(MeCp)Me3's C bonded to 3 H and Pt", "eV": {"r²SCAN": -1.23, "RPBE": -1.31, "PBEsol": -1.17}, "initial-state_part_in_r²SCAN_eV": 0.75, "final-state_part_in_r²SCAN_eV": -1.98}], "in_r²SCAN": {"bader_charge_without_and_with_the_hole_e": [-0.14, -1.07], "species'_gain_of_bader_electrons_with_the_hole": 0.86, "correction_for_the_hole's_images_already_included_eV": -0.07}}, {"line": "C 1s", "atom": "C8", "which_is": "C in C8H12Pt, bonded to 3 H and C", "atoms_like_it_with_itself": 1, "bond_lengths_ang": {"H": [1.09, 1.09, 1.13], "C": [1.48]}, "height_over_the_clean_face's_outermost_heavy_atom_ang": 2.8, "binding_energy_eV": {"r²SCAN": 284.55, "RPBE": 284.52, "PBEsol": 284.5}, "shifts": [{"from": "free Pt(MeCp)Me3's C bonded to 3 H and C", "eV": {"r²SCAN": -1.51, "RPBE": -1.63, "PBEsol": -1.51}, "initial-state_part_in_r²SCAN_eV": 1.11, "final-state_part_in_r²SCAN_eV": -2.62}], "in_r²SCAN": {"bader_charge_without_and_with_the_hole_e": [-0.03, -1.14], "species'_gain_of_bader_electrons_with_the_hole": 0.62, "correction_for_the_hole's_images_already_included_eV": -0.02}}, {"line": "C 1s", "atom": "C9", "which_is": "C in C8H12Pt, bonded to 3 C", "atoms_like_it_with_itself": 1, "bond_lengths_ang": {"C": [1.37, 1.47, 1.48]}, "height_over_the_clean_face's_outermost_heavy_atom_ang": 2.8, "binding_energy_eV": {"r²SCAN": 283.92, "RPBE": 283.89, "PBEsol": 284.04}, "shifts": [{"from": "free Pt(MeCp)Me3's C bonded to 3 C and Pt", "eV": {"r²SCAN": -1.87, "RPBE": -1.97, "PBEsol": -1.84}, "initial-state_part_in_r²SCAN_eV": 0.35, "final-state_part_in_r²SCAN_eV": -2.22}], "in_r²SCAN": {"bader_charge_without_and_with_the_hole_e": [-0.04, -1.23], "species'_gain_of_bader_electrons_with_the_hole": 0.83, "correction_for_the_hole's_images_already_included_eV": -0.01}}, {"line": "Ru 3d5/2", "atom": "Ru10", "which_is": "surface Ru bonded to H, 6 Al and 4 Ru, and to C and Pt of the species", "atoms_like_it_with_itself": 1, "bond_lengths_ang": {"H": [1.79], "Al": [2.59, 2.61, 2.61, 2.63, 2.73, 2.77], "Ru": [3.03, 3.08, 3.09, 3.16], "species C": [2.09], "species Pt": [2.68]}, "height_over_the_clean_face's_outermost_heavy_atom_ang": 0.2, "binding_energy_eV": {"r²SCAN": 279.27, "RPBE": 279.28, "PBEsol": 279.23}, "shifts": [{"from": "the substrate's own line", "eV": {"r²SCAN": 0.61, "RPBE": 0.57, "PBEsol": 0.55}, "initial-state_part_in_r²SCAN_eV": 0.63, "final-state_part_in_r²SCAN_eV": -0.02}], "in_r²SCAN": {"bader_charge_without_and_with_the_hole_e": [-1.09, -1.08], "correction_for_the_hole's_images_already_included_eV": 0.0}}, {"line": "Al 2p3/2", "atom": "Al11", "which_is": "surface Al bonded to 6 Ru and 4 Al, and to C of the species", "atoms_like_it_with_itself": 1, "bond_lengths_ang": {"Ru": [2.52, 2.55, 2.56, 2.57, 2.58, 2.61], "Al": [2.91, 2.94, 2.95, 2.95], "species C": [2.24]}, "height_over_the_clean_face's_outermost_heavy_atom_ang": 0.0, "binding_energy_eV": {"r²SCAN": 72.22, "RPBE": 72.28, "PBEsol": 72.25}, "shifts": [{"from": "the substrate's own line", "eV": {"r²SCAN": 0.6, "RPBE": 0.57, "PBEsol": 0.58}, "initial-state_part_in_r²SCAN_eV": 0.69, "final-state_part_in_r²SCAN_eV": -0.09}], "in_r²SCAN": {"bader_charge_without_and_with_the_hole_e": [1.96, 0.6], "correction_for_the_hole's_images_already_included_eV": 0.0}}, {"line": "Ru 3d5/2", "atom": "Ru12", "which_is": "surface Ru bonded to H, 6 Al and 4 Ru", "atoms_like_it_with_itself": 2, "bond_lengths_ang": {"H": [1.74], "Al": [2.54, 2.55, 2.56, 2.58, 2.59, 2.68], "Ru": [2.86, 2.96, 2.99, 3.03]}, "height_over_the_clean_face's_outermost_heavy_atom_ang": 0.0, "binding_energy_eV": {"r²SCAN": 278.55, "RPBE": 278.59, "PBEsol": 278.56}, "shifts": [{"from": "the substrate's own line", "eV": {"r²SCAN": -0.11, "RPBE": -0.12, "PBEsol": -0.12}, "initial-state_part_in_r²SCAN_eV": -0.08, "final-state_part_in_r²SCAN_eV": -0.03}], "in_r²SCAN": {"bader_charge_without_and_with_the_hole_e": [-1.64, -1.51], "range_of_the_like_atoms'_initial-state_shifts_from_this_one_eV": [0.0, 0.07], "correction_for_the_hole's_images_already_included_eV": 0.0}}, {"line": "Ru 3d5/2", "atom": "Ru13", "which_is": "surface Ru bonded to 6 Al and 4 Ru, and to C and Pt of the species", "atoms_like_it_with_itself": 1, "bond_lengths_ang": {"Al": [2.56, 2.59, 2.6, 2.61, 2.69, 2.76], "Ru": [2.95, 3.09, 3.11, 3.14], "species C": [2.33], "species Pt": [2.74]}, "height_over_the_clean_face's_outermost_heavy_atom_ang": 0.2, "binding_energy_eV": {"r²SCAN": 278.99, "RPBE": 279.01, "PBEsol": 279.0}, "shifts": [{"from": "the substrate's own line", "eV": {"r²SCAN": 0.33, "RPBE": 0.3, "PBEsol": 0.31}, "initial-state_part_in_r²SCAN_eV": 0.42, "final-state_part_in_r²SCAN_eV": -0.09}], "in_r²SCAN": {"bader_charge_without_and_with_the_hole_e": [-1.37, -1.28], "correction_for_the_hole's_images_already_included_eV": 0.0}}], "agreement_of_the_functionals": {"shifts_whose_sign_they_agree_on": 13, "shifts_whose_sign_they_disagree_on": 0, "their_mean_span": "0.11 eV, or 10% of the shifts' mean size"}, "clean_face's_top_atoms'_binding_energies_in_r²SCAN_eV": ["Ru bonded to 6 Al and 4 Ru, 0.0 Å deep: 278.53", "Al bonded to 6 Ru and 4 Al, 0.0 Å deep: 71.71", "Al bonded to 8 Ru and 6 Al, 2.1 Å deep: 71.68", "Ru bonded to 8 Al and 6 Ru, 2.1 Å deep: 278.81"], "structure": {"about": "In Å, with z along the outward normal. The atoms with lines are numbered, and the rest of the species and the slab's nearest atoms follow.", "cell_ang": [[11.907, 0.0, 0.0], [-5.954, 8.42, 0.0], [0.0, 0.0, 22.0]], "atoms": ["Pt1 0.00 0.00 0.00", "C2 -0.01 -3.96 -0.58", "C3 -2.43 1.18 0.16", "C4 -3.60 0.40 -0.26", "C5 1.75 0.93 0.07", "C6 -1.72 0.41 1.18", "C7 0.71 -1.16 1.59", "C8 -4.61 -1.90 0.57", "C9 -3.61 -0.81 0.58", "Ru10 1.48 0.99 -2.00", "Al11 -0.02 -5.40 -2.29", "Ru12 -1.45 -7.51 -2.26", "Ru13 -1.60 0.96 -2.01", "C -2.51 -0.79 1.40", "H -4.64 0.97 -0.32", "H -4.54 -2.50 1.48", "H -4.43 -2.65 -0.27", "H -5.63 -1.54 0.45", "H -2.26 -1.56 2.11", "H -1.27 0.91 2.03", "H -2.50 2.25 0.26", "H -0.96 -3.41 -0.25", "H 0.81 -3.36 -0.12", "H -0.03 -4.92 -0.05", "H 0.06 -2.04 1.70", "H 0.69 -0.60 2.53", "H 1.73 -1.50 1.40", "H 2.59 0.38 0.49", "H 1.62 1.89 0.57", "H -2.85 -6.97 -1.39", "Ru -4.55 0.88 -2.14", "Ru -1.49 -3.24 -2.18", "Ru -4.51 -3.29 -2.22", "Ru 1.44 -3.28 -2.18", "Al -0.04 -1.11 -2.25", "Ru 1.44 -5.38 -4.35", "Al -0.04 -7.49 -4.37", "Ru -1.52 -5.37 -4.35", "Al -0.05 -9.65 -2.33", "Al -3.06 3.05 -2.30", "Al -3.02 -7.47 -4.31", "Al -0.08 3.04 -2.22", "Al -3.02 -9.58 -2.29", "Al -3.01 -1.20 -2.31", "Al 2.99 3.12 -2.29", "Al -3.02 0.94 -4.29", "Al -0.06 0.95 -4.30", "Al -0.04 -3.25 -4.31", "Ru -1.54 -9.59 -4.37", "Ru 1.45 3.03 -4.30", "Ru -1.54 3.03 -4.33", "Ru -1.53 -1.15 -4.33", "Ru 1.45 -1.15 -4.32"]}, "run_times": ["the ground state of a slab in VASP, in PBEsol and then RPBE and then r²SCAN (90 atoms): 1,279 s on 16 vCPUs (AMD EPYC).", "a core hole of a slab in VASP, in PBEsol and then RPBE and then r²SCAN, 13 runs (90 atoms): 838 to 3,360 s each on 16 vCPUs (AMD EPYC, Intel Xeon)."]}